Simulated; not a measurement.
{"formula": "Sr3MoO6", "space_group": "P2_1/c", "property": "doping limits", "method": {"name": "r²SCAN supercells of the charged native defects, at one k-point, corrected for their size, and set against HSE06's band edges", "program": "VASP 6.6.1, with our DFT code for the band edges and the permittivity, and pydefect 0.10.1 for the correction", "known_error": "Where two crystals' limits differed by 0.75 eV or more, the one with the lower value had reached the higher measured carrier density in 26 of 26 p-type pairs, mostly against three oxides, and 36 of 47 n-type ones, and in wide gaps the limits can be too hopeful by 0.7 eV or more."}, "notes": ["The limits are from vacancies of Sr, Mo and O; the vacancy of a whole MoO₆ ion; interstitial Sr, Mo and O; the antisites O on Sr, O on Mo, Sr on O, Mo on O, Mo on Sr and Sr on Mo. Net charges are in brackets, with any spin. With its electrons paired, each is taken at its usual charges, or, if it has none, at growing charges of both signs, up to one that is too great for it, and beyond 4 only as far as its ions' full charges lead. Unpaired electrons are tried where one of those states has a level for them. A listed state needn't be the defect's stable one anywhere in the gap, and at a high charge may include carriers that the host traps beside it. No molecular ion was calculated as an interstitial. The supercell has 80 atoms, and its images lie 11.6 Å apart. There, at one mean-value k-point, away from Γ, VASP relaxed 93 defect structures with PBEsol, and then, with r²SCAN, each defect's best at each charge that it held. A relaxation stops, often at its first step in the second functional, once it is predicted to gain under 4 meV more in the first or 8 meV in the second, and that gain is counted. One that runs out of steps may have up to 50 meV left. The size correction (after Kumagai and Oba) uses a static permittivity of 21 to 29 by axis.", "A limit is the Fermi level at which the first of these native defects costs nothing, and says nothing of whether a dopant dissolves or is shallow.", "Aligned by the mean electrostatic potential, HSE06's valence-band top lies 0.73 eV below r²SCAN's, and its conduction-band bottom 0.26 eV above r²SCAN's, whose gap is 2.70 eV with the supercell's settings. HSE06 can make a gap this wide too narrow, and both limits too hopeful. In our tests the limits were up to 0.7 eV too hopeful in main-group oxides and nitrides, and the gaps fell shortest in salts, while those of titanates and a tantalate were about right. The chemical potentials are bounded by the crystal's competing phases, calculated in our DFT code with r²SCAN at 0 K, and by O₂ at 1000 K and 1 bar, with free energies from CODATA and the NIST-JANAF tables. Any lower form of its own formula is ignored.", "The remaining notes are on the crystal's structure and ground state.", "The gap in r²SCAN is typically 20 to 30% too narrow, by our tests."], "structure": {"cell": {"a": 5.809, "b": 6.07, "c": 10.154, "beta": 124.84}, "sites": [["Sr", "2a", 0, 0, 0], ["Sr", "4e", 0.2598, 0.0532, 0.7453], ["Mo", "2d", 0.5, 0, 0.5], ["O", "4e", 0.1805, 0.0465, 0.2828], ["O", "4e", 0.2752, 0.6727, 0.0449], ["O", "4e", 0.3989, 0.2369, 0.0646]], "relaxed_in": "r²SCAN", "starting_structure": "a calculated one from the Alexandria database"}, "values": {"host_band_gap_eV": 3.69, "p_type_limit_above_valence_band_eV": null, "n_type_limit_below_conduction_band_eV": null, "growth_for_these_limits": "the best for each doping", "are_only_lower_bounds": true}, "ground_state": {"method": "r²SCAN", "program": "our DFT code", "energy_above_hull_meV_per_atom": 13, "magnetic_order": "none"}, "notes_on_the_results": {"notes": ["p-type limit: not settled, since a calculation gave no energy for Mo on Sr (4+) and the whole cell rearranged around one form of the O vacancy (2+), interstitial Mo (6+), Sr on O (4+), Mo on O (6+) and Mo on O (8+), which might pin first. The structures that did settle put it at 1.36 eV or more, counted from the valence-band top into the gap. With the Fermi level at that value, the O vacancy (2+) costs nothing. This is with chemical potentials, counted from the elements at 0 K, of −4.89 eV for Sr, −7.34 eV for Mo and −1.10 eV for O, in equilibrium with O₂ gas at 1000 K and 1 bar and solid SrMoO₄ from the Materials Project.", "In that growth, with the Fermi level at the valence-band top, the formation energies, in the order in which the donors would pin it, are −2.73 eV for the O vacancy (2+) and 5.12 eV for Sr on O (2+). For the MoO₆ vacancy (6+), interstitial Sr (2+), O on Sr (2+), O on Sr (3+), O on Mo (2+), O on Mo (4+), Mo on O (2+) and Mo on O (4+) there is only a rough estimate from PBEsol, by which each would pin the Fermi level later. Around the O vacancy (2+), its nearest Mo (at first 1.93 Å away) moves about 0.2 Å outwards.", "n-type limit: not settled, since the whole cell rearranged around one form of O on Sr (4−), which might pin first. The structures that did settle put it at −0.17 eV or more, counted from the conduction-band bottom into the gap. Only with the Fermi level at that value would the Sr vacancy (2−) cost nothing. This is with chemical potentials, counted from the elements at 0 K, of −2.52 eV for Sr, −0.47 eV for Mo and −3.43 eV for O, in equilibrium with solid SrO from the Materials Project and solid Sr₂MoO₄ from the Materials Project.", "In that growth, with the Fermi level at the conduction-band bottom, the formation energies, in the order in which the acceptors would pin it, are 0.35 eV for the Sr vacancy (2−), 4.02 eV for O on Sr (4−), 2.41 eV for interstitial O (2−), 4.81 eV for O on Sr (2−), 3.26 eV for interstitial O (−, spin 1/2) and 6.40 eV for O on Sr (−, spin 1/2). For the Mo vacancy (6−), a lower form of interstitial O (2−), a lower form of O on Sr (2−), O on Mo (2−), O on Mo (4−), O on Mo (6−) and Sr on Mo (4−) there is only a rough estimate from PBEsol, by which each would pin the Fermi level later. Around the Sr vacancy (2−), its 6 nearest O (at first 2.42 to 2.48 Å away) move about 0.05 Å outwards.", "O on Sr (4+) is left out, since it doesn't hold that charge here, and takes electrons from the valence band or from distant atoms. The O vacancy (+), O on Mo (8−), Sr on O (2−), Sr on O (−), Mo on O (2−) and Mo on O (−) are left out, since each doesn't hold that charge here, and gives electrons to the conduction band or to distant atoms. Sr on O (3+) and O on Sr (3−) are left out, since each gave no energy, so a limit may in truth lie deeper in the gap. Whether a defect holds a charge was tested only in PBEsol or r²SCAN, so a state that is left out might be held with the Fermi level between r²SCAN's band edge and HSE06's. One of the runs for each of O on Sr (2+), O on Mo (2+), Mo on O (4+), Mo on O (8+), O on Sr (4−), O on Mo (2−), O on Mo (6−), O on Mo (8−) and Mo on O (2−) gave no usable energy, so a cheaper form may have been missed.", "The remaining notes are on the crystal's structure and ground state.", "The crystal lies 13 meV per atom above another structure of this formula, one built by analogy with a form of Sr₃WO₆, in space group P1."]}, "run_times": {"this_property": ["Our DFT code, r²SCAN single point (20 atoms, 36 k-points): 10 s on 4 vCPUs (AMD EPYC).", "Our DFT code, HSE06 single point with band energies (20 atoms, 36 k-points, bands at 5 k-points): 2.2 min on 16 vCPUs (AMD EPYC).", "Our DFT code, r²SCAN single point with band energies (20 atoms, 64 k-points, bands at 4 k-points): 16 s on 4 vCPUs (AMD EPYC).", "Our DFT code, r²SCAN DFPT Γ-point phonons, permittivity and Born charges with their ground state (20 atoms, 60 k-points, further k-points of its own for the field's response): 72 s on 16 vCPUs (AMD EPYC).", "pydefect, finite-size charge corrections, 89 runs: 2 to 3 s each on 4 vCPUs, summing to 3.7 min.", "Its runs, timed or not, include those on the perfect crystal, and any on an element, but not those behind its hull of competing phases."]}}